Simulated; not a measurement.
{"formula": "Y3HfFe8", "space_group": "R3m", "property": "magnetic moments under pressure", "method": {"name": "r²SCAN, from cells of slightly less and more volume with the shape and atoms relaxed, at 0 K", "program": "dft", "known_error": "In our tests of r²SCAN on three strongly magnetic metals, the net moment's fall with pressure was within 12% of the measured one in two of them, but three times too small in YFe₂, and in 29 crystals whose d ln m/d ln V was 1 or more, another meta-GGA found no magnetic order in half, and typically differed by a factor of two in the rest."}, "notes": ["The values leave out spin–orbit coupling.", "The remaining notes are on the crystal's structure and ground state.", "r²SCAN puts the magnetic metals Cr, Fe and Co too low in energy beside many of their compounds, so one that has been made can seem unstable, most of all where that element is among its competing phases.", "r²SCAN can give a metal moments that are too large, or that the real one lacks, and can choose the wrong order."], "values": {"log_moment_slope_with_log_volume": 0.9, "hydrostatic_bulk_modulus_GPa": 114}, "structure": {"cell": {"a": 5.138, "c": 25.204}, "sites": [["Y", "3a", 0, 0, 0], ["Y", "3a", 0, 0, 0.1253], ["Y", "3a", 0, 0, 0.5005], ["Hf", "3a", 0, 0, 0.6253], ["Fe", "3a", 0, 0, 0.3123], ["Fe", "3a", 0, 0, 0.8127], ["Fe", "9b", 0.1658, 0.8342, 0.8981], ["Fe", "9b", 0.1685, 0.8315, 0.3937]], "relaxed_in": "r²SCAN", "starting_structure": "a calculated one from the Alexandria database"}, "ground_state": {"method": "r²SCAN", "program": "dft", "energy_above_hull_meV_per_atom": 55, "magnetic_order": "ferrimagnetic"}, "notes_on_the_results": {"notes": ["With 2% less and more volume (steps of 0.02 in ln V), and the shape and atoms relaxed, in the same magnetic order, the pressure changes by +2.38 and −2.18 GPa, which is a bulk modulus of 114 GPa. Each 1% of volume changes a by 0.34% and c by 0.33%.", "The integral of the spin density's size, which is 2.22 μB per atom, changes by −1.82% when squeezed and by +1.80% when stretched, so d ln m/d ln V is 0.90. The net moment changes by −0.017 and +0.021 μB per formula unit."]}, "run_times": {"this_property": ["r²SCAN relaxation in a fixed cell, 7 runs (12 atoms, 500 k-points, spin-polarised): from 25 s (1 step) to 67 s (3 steps) on 16 vCPUs, summing to 5.3 min."]}}